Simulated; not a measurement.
{"formula": "KBaB5O9", "space_group": "P2_1/c", "property": "relaxed structure and ground state", "method": {"name": "LAK", "program": "VASP 6.6.1", "in_general": "The crystal is relaxed with density functional theory in VASP, a plane-wave PAW code, using LAK, a meta-GGA functional, with spin. DFT starts from a learned potential's guess (PET-MAD or PET-OMat) where that lies near the starting structure, and from the starting structure too where the guess goes far. A few collinear magnetic orders are tried wherever a moment survives, and the relaxation keeps the starting symmetry unless such an order lowers it. All this is at 0 K, for perfectly ordered crystals, without zero-point energy, spin–orbit coupling, a Hubbard U or long-range dispersion forces. VASP gives the energies, forces and stresses, and our own optimiser moves the atoms and the cell, with the stress corrected for the finite cutoff."}, "structure": {"cell": {"a": 6.708, "b": 14.52, "c": 8.445, "beta": 104.54}, "sites": [["K", "4e", 0.0356, 0.0856, 0.3417], ["Ba", "4e", 0.4088, 0.7259, 0.4398], ["B", "4e", 0.0446, 0.1521, 0.8641], ["B", "4e", 0.0839, 0.2445, 0.6224], ["B", "4e", 0.2991, 0.5607, 0.7279], ["B", "4e", 0.3288, 0.1144, 0.73], ["B", "4e", 0.4173, 0.5482, 0.1694], ["O", "4e", 0.0087, 0.183, 0.0219], ["O", "4e", 0.0151, 0.7299, 0.7558], ["O", "4e", 0.0935, 0.5731, 0.6929], ["O", "4e", 0.2434, 0.1892, 0.6058], ["O", "4e", 0.2575, 0.1275, 0.8761], ["O", "4e", 0.2797, 0.0251, 0.6507], ["O", "4e", 0.3583, 0.6356, 0.1419], ["O", "4e", 0.3718, 0.027, 0.2731], ["O", "4e", 0.4394, 0.6302, 0.7251]], "relaxed_in": "LAK", "starting_structure": "a measured one from the Crystallography Open Database", "before_relaxation": {"space_group": "P2_1/c", "cell": {"a": 6.668, "b": 14.511, "c": 8.419, "beta": 105.09}, "sites": [["K", "4e", 0.0321, 0.0855, 0.3367], ["Ba", "4e", 0.4094, 0.7298, 0.4426], ["B", "4e", 0.044, 0.1542, 0.8642], ["B", "4e", 0.084, 0.2439, 0.6209], ["B", "4e", 0.295, 0.5611, 0.7278], ["B", "4e", 0.335, 0.1143, 0.7321], ["B", "4e", 0.42, 0.5474, 0.1748], ["O", "4e", 0.0111, 0.1848, 0.0195], ["O", "4e", 0.0153, 0.7304, 0.7581], ["O", "4e", 0.0897, 0.5746, 0.6933], ["O", "4e", 0.2464, 0.1877, 0.6057], ["O", "4e", 0.2609, 0.1304, 0.878], ["O", "4e", 0.2828, 0.0259, 0.6571], ["O", "4e", 0.362, 0.6354, 0.1487], ["O", "4e", 0.3672, 0.0254, 0.271], ["O", "4e", 0.4356, 0.6317, 0.7207]]}}, "values": {"volume_Å3_per_atom": 12.44, "density_g_per_cm3": 3.12, "formation_energy_eV_per_atom": -2.714, "band_gap_eV": 5.3, "least_direct_gap_eV": 5.32, "magnetic_order": "none"}, "measured": ["Measured at an unlisted temperature: a = 6.668 Å, b = 14.511 Å, c = 8.419 Å and β = 105.09° (Mutailipu et al., Inorganic Chemistry, 2016; COD 4348978). The relaxed volume is 1.2% larger. In the measured cell, the relaxed fractional coordinates put every atom within 0.07 Å of its measured place."], "notes_on_the_results": {"notes": ["Relaxed KBaB₅O₉: space group P2_1/c, 64 atoms in the primitive cell, 12.44 Å³ per atom, 3.12 g/cm³", "Neighbours: K has 8 O at 2.61 to 3.01 Å. Ba has 8 O at 2.71 to 2.97 Å. B1 and B4 have 4 O at 1.44 to 1.52 Å. B2, B3 and B5 have 3 O at 1.33 to 1.41 Å. O1, O2 and O4 have 2 B at 1.37 to 1.52 Å (121 to 132° apart), 1 Ba at 2.75 to 2.97 Å and 1 K at 2.76 to 3.01 Å. O3 and O8 have 2 B at 1.35 to 1.48 Å (123 to 134° apart) and 1 K at 2.61 to 2.70 Å. O5 has 2 B at 1.44 and 1.45 Å (120° apart) and 1 Ba at 2.78 Å. O6 has 2 B at 1.39 and 1.46 Å (124° apart) and 2 K at 2.67 and 2.85 Å. O7 has 1 B at 1.33 Å, 2 Ba at 2.71 and 2.78 Å and 1 K at 2.78 Å. O9 has 2 B at 1.38 and 1.52 Å (123° apart) and 2 Ba at 2.74 and 2.81 Å. The shortest K–B distance is 3.06 Å, Ba–B 3.24 Å, K–K 3.77 Å and K–Ba 3.89 Å.", "Formation energy: −2.714 eV per atom, from bcc K (space group Im-3m), bcc Ba (space group Im-3m), α-rhombohedral B (space group R-3m) and O₂ molecules.", "Magnetism: no moments survive from a start with parallel spins.", "Band gap (LAK): 5.30 eV, indirect, from a point near k = (0.27, 0, 0.13) to Γ. The least direct gap is 5.32 eV, at Γ. Here k is in the reciprocal axes of the conventional cell."]}, "run_times": {"this_calculation": ["The learned potential PET-MAD, first guess at the structure, which DFT may not use (64 atoms): 30 s on 4 vCPUs (AMD EPYC).", "VASP, LAK single point, 2 runs (64 atoms): 13 min (8 k-points, spin-polarised, light settings) and 44 min (24 k-points) on 16 vCPUs.", "The learned potential PET-OMat, finite-difference Hessian to precondition DFT's relaxation (64 atoms): 33 s on 4 vCPUs (AMD EPYC).", "VASP, LAK relaxation (64 atoms, 8 k-points, 4 steps): 24 min on 16 vCPUs (Intel Xeon).", "VASP, LAK single point with band energies (64 atoms, 12 k-points, bands at 61 k-points): 2.3 h on 16 vCPUs (Intel Xeon).", "Together these used 59 vCPU-hours."]}}